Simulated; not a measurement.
{"property": "core-level binding energies and their shifts (XPS)", "surface": "bare Cu(111)", "species": "What this step leaves on the surface.", "step": "Dissociative adsorption, on bare Cu(111): aniline dissociates at a bond to H", "equation": "aniline → NHPh* + H*", "notation": "A star marks what is bound to the surface.", "molecules": ["aniline"], "structure_from": "r²SCAN+rVV10 in our DFT code relaxed it, after a search with a learned potential. In that functional the step's energy is -0.79 eV, where a negative one is downhill. That doesn't show that the step occurs, and the product may have lower forms.", "series": ["Core levels after a step on several surfaces: aniline dissociates at a bond to H, changing the surface", "Core levels after a step on bare Cu(111): HY dissociates at a bond to H, changing the molecule HY"], "slab": "The slab was cut from the bulk crystal, with 4 atomic layers. The lowest 2 are held at the bulk's places. Here its cell has 64 Cu, N, 6 C and 7 H in all, on 0.88 nm², which makes 1.14 of the added species per nm².", "definition": "A binding energy is the energy that takes one electron out of that atom's core shell, with the other electrons relaxed and the nuclei held, as in the main line of an X-ray photoelectron spectrum (XPS). It counts from the Fermi level. For a shift from a gas, the clean face's work function is added. A shift is this line less the other, so that a positive one is a higher binding energy. Its initial-state part is the change in the depth of the shell's Kohn–Sham level without a hole, and its final-state part is the rest, which is negative where the hole is better screened. Satellites, multiplets and vibrations are left out.", "method": "Plane-wave PAW DFT in VASP 6.6.1, in r²SCAN, RPBE and PBEsol, all on that one structure, with a cutoff of 450 eV, real-space projectors, Gaussian smearing of 0.15 eV, a shifted 4×4 mesh, and the Coulomb kernel cut off across the vacuum. The PAW files are Cu, N_GW, C and H. Each energy is the difference of two self-consistent total energies, with and without the hole (ΔSCF). The hole is spherical and has no spin, and the rest of the core is frozen. The runs have no spin. The electron goes to the Fermi level. Our own classical correction, for a charge and its mirror image with the calculated dipole, takes out the repulsion of the hole's periodic images. Charges are Bader's, from critic2, and count the hole's own. They're only a rough guide to a shift, since a hole makes its atom's basin swell, and the border between two atoms of one element moves easily. So a species' gain of Bader electrons overstates what the hole draws from the slab, most of all where its atom is bonded to the surface. A bond here is a distance within about 0.4 Å of the sum of two covalent radii.", "scale": "The calculation gives only differences, so each functional is made to match one measured line of each element, which no shift depends on: N 1s at 405.52 eV in NH3 gas (as given by Jana and Herbert, 2023); C 1s at 290.84 eV in CH4 gas (as given by Wang and Chong, 2025); Cu 2p3/2 at 932.7 eV from the Fermi level in copper (as given by the X-Ray Data Booklet).", "known_errors": "Our lab check was on faces of metals, clean and with atoms or small molecules. r²SCAN missed 19 measured shifts of the substrate's own top atoms by 0.07 eV on average, or 20% of their mean size (RPBE by 0.06 eV and PBEsol by 0.06 eV), and by 0.1 at most, and had the right sign in 15 of the 15 of 0.2 eV or more. It missed 34 binding energies by 0.20 eV on average, or 0.05% (RPBE by 0.26 eV and PBEsol by 0.27 eV), and by 0.7 at most. In a change of those from one species or surface to another it missed by 0.29 eV, or 23% of the changes' mean size. That met our own marks. It had no case like this one, with such a species on this sort of substrate, so these values' errors may be larger. On the molecules by which we chose the PAW files, r²SCAN's shifts differed on average from those of all-electron PySCF, whose whole core relaxes, by 0.04 eV for N (1%; 8 molecules; 0.02 eV in the final-state part alone), 0.05 eV for C (1%; 10 molecules; 0.03 eV in the final-state part alone) and 0.09 eV for Cu (16%; 3 molecules; 0.10 eV in the final-state part alone). In tests on Al, Cu or Ru, a line moved by 0.02 eV on average and 0.07 at most with the holes twice as far apart, at the same coverage (6 holes, in PBEsol); by 0.01 eV on average and 0.02 at most with a finer k-mesh (6 holes, in PBEsol); by 0.04 eV on average and 0.14 at most with a cutoff of 600 eV and exact projectors (6 holes, in r²SCAN). At the top of a tall species the holes' distance moved one by 0.11 eV. No thicker slab of a metal was tested. No shift of a surface species from a free molecule was checked against measurements, and such a one also has the error of the face's vacuum level. The lines are for this coverage, and include the field of the species in the other cells. In three PBEsol tests outside metals, a quarter of the coverage moved a line by 0.14 to 0.37 eV, or 14 to 27% of the species' change to the vacuum level. A line also depends on its structure: bonds 0.02 Å shorter moved one molecule's Hf 4f by 0.22 eV.", "substrate": {"about": "Its own lines are of a hole in a supercell of 64 atoms of the bulk crystal, at the slab's calculated lattice. The scales' crystals have lattices of their own, so even a pure metal's line can differ a little from the one that sets its scale.", "binding_energy_eV": {"Cu 2p3/2": {"r²SCAN": 932.8, "RPBE": 932.81, "PBEsol": 932.81}}, "clean_face's_work_function_eV": {"r²SCAN": 4.85, "RPBE": 4.61, "PBEsol": 4.92}, "work_function_with_the_species_in_r²SCAN_eV": 3.99}, "lines": [{"line": "N 1s", "atom": "N1", "which_is": "N in C6H6N, bonded to H and C, and to 2 Cu of the surface", "atoms_like_it_with_itself": 1, "bond_lengths_ang": {"H": [1.02], "C": [1.41], "surface Cu": [2.0, 2.06]}, "height_over_the_clean_face's_outermost_heavy_atom_ang": 1.7, "binding_energy_eV": {"r²SCAN": 397.85, "RPBE": 397.88, "PBEsol": 397.98}, "shifts": [{"from": "free aniline's N bonded to 2 H and C", "eV": {"r²SCAN": -2.58, "RPBE": -2.71, "PBEsol": -2.4}, "initial-state_part_in_r²SCAN_eV": 0.88, "final-state_part_in_r²SCAN_eV": -3.46}], "in_r²SCAN": {"bader_charge_without_and_with_the_hole_e": [-1.26, -1.25], "species'_gain_of_bader_electrons_with_the_hole": 0.58, "correction_for_the_hole's_images_already_included_eV": -0.01}}, {"line": "C 1s", "atom": "C2", "which_is": "C in C6H6N, bonded to H and 2 C, and to Cu of the surface", "atoms_like_it_with_itself": 1, "bond_lengths_ang": {"H": [1.09], "C": [1.4, 1.41], "surface Cu": [2.39]}, "height_over_the_clean_face's_outermost_heavy_atom_ang": 2.3, "binding_energy_eV": {"r²SCAN": 284.27, "RPBE": 284.25, "PBEsol": 284.29}, "shifts": [{"from": "free aniline's C bonded to H and 2 C (the mean of 2 such atoms, at 289.86 eV in r²SCAN)", "eV": {"r²SCAN": -0.74, "RPBE": -0.91, "PBEsol": -0.74}, "initial-state_part_in_r²SCAN_eV": 1.71, "final-state_part_in_r²SCAN_eV": -2.45}], "in_r²SCAN": {"bader_charge_without_and_with_the_hole_e": [-0.06, -1.28], "species'_gain_of_bader_electrons_with_the_hole": 0.61, "correction_for_the_hole's_images_already_included_eV": -0.02}}, {"line": "C 1s", "atom": "C3", "which_is": "C in C6H6N, bonded to N and 2 C", "atoms_like_it_with_itself": 1, "bond_lengths_ang": {"N": [1.41], "C": [1.41, 1.41]}, "height_over_the_clean_face's_outermost_heavy_atom_ang": 2.3, "binding_energy_eV": {"r²SCAN": 285.37, "RPBE": 285.29, "PBEsol": 285.37}, "shifts": [{"from": "free aniline's C bonded to N and 2 C", "eV": {"r²SCAN": -1.12, "RPBE": -1.29, "PBEsol": -1.11}, "initial-state_part_in_r²SCAN_eV": 1.56, "final-state_part_in_r²SCAN_eV": -2.68}], "in_r²SCAN": {"bader_charge_without_and_with_the_hole_e": [0.34, -0.86], "species'_gain_of_bader_electrons_with_the_hole": 0.67, "correction_for_the_hole's_images_already_included_eV": -0.02}}, {"line": "C 1s", "atom": "C4", "which_is": "C in C6H6N, bonded to H and 2 C", "atoms_like_it_with_itself": 4, "bond_lengths_ang": {"H": [1.09], "C": [1.39, 1.41]}, "height_over_the_clean_face's_outermost_heavy_atom_ang": 2.8, "binding_energy_eV": {"r²SCAN": 284.18, "RPBE": 284.15, "PBEsol": 284.19}, "shifts": [{"from": "free aniline's C bonded to H and 2 C (the mean of 2 such atoms, at 289.86 eV in r²SCAN)", "eV": {"r²SCAN": -0.83, "RPBE": -1.02, "PBEsol": -0.84}, "initial-state_part_in_r²SCAN_eV": 1.57, "final-state_part_in_r²SCAN_eV": -2.4}], "in_r²SCAN": {"bader_charge_without_and_with_the_hole_e": [-0.1, -1.28], "species'_gain_of_bader_electrons_with_the_hole": 0.62, "range_of_the_like_atoms'_initial-state_shifts_from_this_one_eV": [-0.11, 0.19], "correction_for_the_hole's_images_already_included_eV": -0.03}}, {"line": "Cu 2p3/2", "atom": "Cu5", "which_is": "surface Cu bonded to 9 Cu, and to N of the species", "atoms_like_it_with_itself": 2, "bond_lengths_ang": {"Cu": "2.50 to 2.64", "species N": [2.0]}, "height_over_the_clean_face's_outermost_heavy_atom_ang": 0.2, "binding_energy_eV": {"r²SCAN": 932.44, "RPBE": 932.46, "PBEsol": 932.47}, "shifts": [{"from": "the substrate's own line", "eV": {"r²SCAN": -0.36, "RPBE": -0.35, "PBEsol": -0.34}, "initial-state_part_in_r²SCAN_eV": -0.32, "final-state_part_in_r²SCAN_eV": -0.04}], "in_r²SCAN": {"bader_charge_without_and_with_the_hole_e": [0.2, 0.69], "range_of_the_like_atoms'_initial-state_shifts_from_this_one_eV": [0.0, 0.15], "correction_for_the_hole's_images_already_included_eV": 0.0}}, {"line": "Cu 2p3/2", "atom": "Cu6", "which_is": "surface Cu bonded to H and 9 Cu", "atoms_like_it_with_itself": 3, "bond_lengths_ang": {"H": [1.73], "Cu": "2.47 to 2.57"}, "height_over_the_clean_face's_outermost_heavy_atom_ang": 0.1, "binding_energy_eV": {"r²SCAN": 932.71, "RPBE": 932.73, "PBEsol": 932.73}, "shifts": [{"from": "the substrate's own line", "eV": {"r²SCAN": -0.09, "RPBE": -0.08, "PBEsol": -0.08}, "initial-state_part_in_r²SCAN_eV": -0.12, "final-state_part_in_r²SCAN_eV": 0.03}], "in_r²SCAN": {"bader_charge_without_and_with_the_hole_e": [0.06, 0.55], "range_of_the_like_atoms'_initial-state_shifts_from_this_one_eV": [-0.04, 0.02], "correction_for_the_hole's_images_already_included_eV": 0.0}}, {"line": "Cu 2p3/2", "atom": "Cu7", "which_is": "surface Cu bonded to 9 Cu, and to C of the species", "atoms_like_it_with_itself": 1, "bond_lengths_ang": {"Cu": "2.46 to 2.65", "species C": [2.39]}, "height_over_the_clean_face's_outermost_heavy_atom_ang": 0.0, "binding_energy_eV": {"r²SCAN": 932.72, "RPBE": 932.71, "PBEsol": 932.7}, "shifts": [{"from": "the substrate's own line", "eV": {"r²SCAN": -0.08, "RPBE": -0.11, "PBEsol": -0.11}, "initial-state_part_in_r²SCAN_eV": -0.25, "final-state_part_in_r²SCAN_eV": 0.17}], "in_r²SCAN": {"bader_charge_without_and_with_the_hole_e": [0.1, 0.59], "correction_for_the_hole's_images_already_included_eV": 0.0}}], "agreement_of_the_functionals": {"shifts_whose_sign_they_agree_on": 5, "shifts_whose_sign_they_disagree_on": 0, "other_shifts_within_0.1_eV_of_zero_in_one_or_more": 2, "their_mean_span": "0.13 eV, or 16% of the shifts' mean size"}, "clean_face's_top_atoms'_binding_energies_in_r²SCAN_eV": ["Cu bonded to 9 Cu, 0.0 Å deep: 932.48", "Cu bonded to 12 Cu, 2.0 Å deep: 932.77"], "structure": {"about": "In Å, with z along the outward normal. The atoms with lines are numbered, and the rest of the species and the slab's nearest atoms follow.", "cell_ang": [[10.07, 0.0, 0.0], [-5.035, 8.721, 0.0], [0.0, 0.0, 20.0]], "atoms": ["N1 0.00 0.00 0.00", "C2 1.72 1.60 0.66", "C3 1.25 0.27 0.59", "C4 2.09 -0.76 1.07", "Cu5 -0.76 1.06 -1.51", "Cu6 -0.72 5.45 -1.64", "Cu7 1.88 1.16 -1.68", "C 3.37 -0.47 1.53", "C 3.85 0.85 1.53", "C 3.02 1.87 1.12", "H -0.55 -0.65 0.55", "H 1.73 -1.78 1.05", "H 4.01 -1.28 1.85", "H 4.86 1.06 1.87", "H 3.35 2.91 1.17", "H 1.01 2.41 0.50", "H -0.71 4.00 -0.69", "Cu 0.51 -1.11 -1.66", "Cu 0.53 3.32 -1.68", "Cu 3.06 1.82 -3.73", "Cu 3.09 3.31 -1.73", "Cu 0.53 1.82 -3.67", "Cu 4.36 1.11 -1.70", "Cu -3.25 1.10 -1.69", "Cu -1.98 3.29 -1.63", "Cu -1.95 7.62 -1.70", "Cu 0.53 7.63 -1.69", "Cu 1.80 -0.35 -3.70", "Cu 0.53 6.18 -3.71", "Cu -1.97 6.18 -3.71", "Cu 1.81 5.46 -1.69", "Cu -3.25 5.46 -1.71", "Cu -2.05 -1.12 -1.75", "Cu -1.94 1.82 -3.66", "Cu -0.72 4.00 -3.76", "Cu -0.72 -0.34 -3.71", "Cu 4.31 5.44 -1.70", "Cu 1.79 4.00 -3.72", "Cu -0.72 8.37 -3.72", "Cu -3.21 4.00 -3.73"]}, "run_times": ["the ground state of a slab in VASP, in PBEsol and then RPBE and then r²SCAN (78 atoms): 1,744 s on 16 vCPUs (AMD EPYC).", "a core hole of a slab in VASP, in PBEsol and then RPBE and then r²SCAN, 7 runs (78 atoms): 1,085 to 2,232 s each on 16 vCPUs (AMD EPYC, Intel Xeon)."]}